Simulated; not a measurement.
{"formula": "MoO2", "space_group": "Fm-3m", "property": "band gap", "method": {"name": "HSE06, without phonons or spin–orbit coupling", "program": "dft", "known_error": "In our one test on a magnet of a 4d or 5d metal HSE06's gap was about 2 eV wider than the measured one, and in 44 magnetic insulators of 3d metals it missed by 0.7 eV on average."}, "notes": ["Those differ slightly, which adds to the error of any difference between the runs, and can by itself fail a check.", "The least direct gap is taken within one spin.", "HSE06's band edges were sought on its k-mesh, at points where the ground state's bands lie at or near their edges, and where its own levels pointed to a narrower gap. So a place that symmetry doesn't fix is usually taken from those bands, and is only rough.", "Excitations within a partly filled d shell can absorb light far below this gap.", "An atomic sphere holds only a third to three quarters of a 4d or 5d ion's spin.", "Coordinates of k are in the reciprocal axes of the conventional cell.", "The remaining notes are on the crystal's structure and ground state.", "The gap in r²SCAN+U may be too narrow, but a U on Mo or W can also open a gap in a crystal that is really a metal.", "r²SCAN+U can choose the wrong magnetic order, or give one to a crystal that really has none."], "caution": "Some of these results are doubtful; see the notes after them.", "structure": {"cell": {"a": 4.938}, "sites": [["Mo", "4a", 0, 0, 0], ["O", "8c", 0.25, 0.25, 0.25]], "relaxed_in": "r²SCAN+U (U = 2.7 eV on Mo)", "starting_structure": "a calculated one from the Alexandria database"}, "values": {"band_gap_eV": 2.62, "gap_type": "between opposite spins", "valence_top_at": "W", "conduction_bottom_at": "Γ", "least_direct_gap_eV": 3.59, "least_direct_gap_at": "near k = (1, 0.33, 0)", "sizes_of_the_largest_moments_within_atomic_spheres_μB": {"Mo": 1.3}}, "ground_state": {"method": "r²SCAN+U", "program": "dft", "energy_above_hull_meV_per_atom": 0, "band_gap_eV": 2.91, "magnetic_order": "ferromagnetic"}, "notes_on_the_results": {"notes": ["The valence top is in the majority spin, and the conduction bottom in the other.", "HSE06 can hold up moments and open a false gap in a compound of a 4d or 5d metal that is really a metal, as many ruthenates and molybdates are.", "The remaining notes are on the crystal's structure and ground state.", "A U works against bonds between atoms of Mo or W, and favours moments in their place: in our tests with r²SCAN, it removed the pairs of MoO₂'s measured structure, and took the real La₂Mo₂O₇ from 9 to 67 meV per atom above the hull. Here such atoms have moments and lie near enough to bond, so those moments, the structure and any gap may be false, and the crystal may seem more stable than it is."]}, "run_times": {"this_property": ["HSE06 single point with band energies (3 atoms, 6×6×6 k-mesh, bands at 4 k-points, spin-polarised): 7 s on 16 vCPUs (AMD EPYC).", "PBEsol+U single point, 2 runs (3 atoms, 5×5×5 k-mesh, spin-polarised): 4 to 5 s each on 4 vCPUs (AMD EPYC).", "PBEsol+U search for the lowest filling of the orbitals (3 atoms, 5×5×5 k-mesh, spin-polarised, light settings): 2 s on 4 vCPUs (AMD EPYC).", "HSE06 single point with band energies (3 atoms, 6×6×6 k-mesh, bands at 4 k-points, spin-polarised): 15 s on 16 vCPUs (AMD EPYC).", "Together these used 6.6 vCPU-minutes."]}}